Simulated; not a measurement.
{"formula": "Ba5SrPd4", "space_group": "C2/m", "property": "plasma frequency and Fermi velocity", "method": {"name": "r²SCAN", "program": "The DFT code and BoltzTraP2 26.3.1", "known_error": "In our tests on 28 metals, its plasma frequencies missed the measured ones by 13% in the median and were mostly too high, most of all in the magnets Fe and FeSn, at 1.7 and 2.6 times the measured."}, "notes": ["BoltzTraP2 interpolated the bands from 384 irreducible k-points. The sums over the Fermi surface are at 300 K, without spin–orbit coupling. The plasma frequency is Drude's, unscreened. All electrons are taken to have one mean free path λ, which isn't calculated. Correlations that make electrons heavier are left out.", "These are the figures of the magnetic order that is given, and can change much with that order."], "caution": "The crystal's structure or ground state is in some doubt; see the notes after the results.", "structure": {"cell": {"a": 19.755, "b": 4.57, "c": 9.039, "beta": 104.01}, "sites": [["Ba", "2a", 0, 0, 0], ["Ba", "4i", 0.3357, 0, 0.6472], ["Ba", "4i", 0.3397, 0, 0.1784], ["Sr", "2c", 0, 0, 0.5], ["Pd", "4i", 0.1682, 0, 0.5955], ["Pd", "4i", 0.4996, 0, 0.7509]], "relaxed_in": "r²SCAN", "starting_structure": "a calculated one from the Alexandria database"}, "values": {"plasma_frequency_eV": 2.0, "rms_fermi_velocity_1e5_m_per_s": 3.62, "resistivity_times_mean_free_path_1e-16_ohm_m2": 47.8, "lowest_plasma_frequency_eV": 1.96, "highest_plasma_frequency_eV": 2.04, "resistivity_times_mean_free_path_along_best_axis_1e-16_ohm_m2": 46.7, "resistivity_times_mean_free_path_along_worst_axis_1e-16_ohm_m2": 49.7, "spin_polarisation_of_current_percent": 12}, "ground_state": {"method": "r²SCAN", "program": "dft", "energy_above_hull_meV_per_atom": 53, "magnetic_order": "ferromagnetic", "kind_of_order_is_decided_in_this_method": false}, "notes_on_the_results": {"notes": ["The plasma frequency is 2.04 eV along b, 2.01 at 15° from the normal to the ab plane and 1.96 at 15° from a, with a root mean square of 2.00.", "The resistivity times λ is 46.7 × 10⁻¹⁶ Ω m² at 18° from the normal to the ab plane, 47.2 along b and 49.7 at 18° from a, with a harmonic mean of 47.8.", "The mean plasma frequency is 1.50 eV for the majority spin and 1.33 eV for the minority spin, which add in squares. In these sums the two spins have 0.20 and 0.27 states per eV and atom, with root-mean-square velocities of 4.16 and 3.16 × 10⁵ m/s. With one relaxation time, the current's spin polarisation is 12%, in favour of the majority spin.", "The remaining notes are on the crystal's structure and ground state.", "The magnetic order is undecided, since no order with opposed spins was tried. DFT often gives a metal weak moments that the real one lacks, so this one's may not be real."]}, "run_times": {"this_property": ["r²SCAN single point with band energies, 5 runs (10 atoms, 240 k-points, spin-polarised): from 38 s (bands at 58 k-points) to 80 s (bands at 320 k-points) on 16 vCPUs (AMD EPYC), summing to 4.4 min.", "BoltzTraP2, band interpolation and Boltzmann transport, 3 runs (10 atoms, 9 bands): from 2 s (58 irreducible k-points) to 3 s (384 irreducible k-points) on 4 vCPUs (AMD EPYC), summing to 8 s.", "Together these used 71 vCPU-minutes."]}}